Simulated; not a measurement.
{"formula": "Cr5Ge3", "space_group": "I4/mcm", "property": "relaxed structure and ground state", "method": {"name": "r²SCAN+rVV10", "program": "dft", "in_general": "The crystal is relaxed with density functional theory in a plane-wave PAW code, using r²SCAN+rVV10, with spin. That is r²SCAN, a meta-GGA functional, with the nonlocal rVV10 term for dispersion forces. DFT starts from a learned potential's guess (PET-MAD or PET-OMat) where that lies near the starting structure, and from the starting structure too where the guess goes far. A few collinear magnetic orders are tried wherever a moment survives, and the relaxation keeps the starting symmetry unless such an order lowers it. All this is at 0 K, for perfectly ordered crystals, without zero-point energy, spin–orbit coupling or a Hubbard U.", "caveats": ["In our tests, without rVV10, r²SCAN made most magnetic metals' net moments too large, a few by over half. A weak moment can be several times too large, and even a large one may not be real.", "r²SCAN puts the magnetic metals Cr, Fe and Co too low in energy beside many of their compounds, so one that has been made can seem unstable, most of all where that element is among its competing phases. In our tests, the formation energies of CoSb, Co₂P, Zr₂Co, HfCo₂, FeGe, FeSi and Cr₃Si lay about 0.1 to 0.2 eV per atom above measured ones, but those of Pt's alloys with Cr or Fe (CrPt₃, FePt, FePt₃ and Fe₃Pt) lay about as far below."]}, "notes": ["r²SCAN puts the magnetic metals Cr, Fe and Co too low in energy beside many of their compounds, so one that has been made can seem unstable, most of all where that element is among its competing phases. In our tests, the formation energies of CoSb, Co₂P, Zr₂Co, HfCo₂, FeGe, FeSi and Cr₃Si lay about 0.1 to 0.2 eV per atom above measured ones, but those of Pt's alloys with Cr or Fe (CrPt₃, FePt, FePt₃ and Fe₃Pt) lay about as far below.", "In our tests, without rVV10, r²SCAN made most magnetic metals' net moments too large, a few by over half. A weak moment can be several times too large, and even a large one may not be real."], "caution": "Some of these results are doubtful; see the notes after them.", "values": {"volume_Å3_per_atom": 14.45, "density_g_per_cm3": 6.86, "formation_energy_eV_per_atom": -0.023, "cohesive_energy_eV_per_atom": 3.89, "band_gap_eV": 0.0, "magnetic_order": "antiferromagnetic", "net_spin_moment_μB_per_formula_unit": 0.0, "largest_atomic_spin_moment_μB": 2.97}, "structure": {"cell": {"a": 9.686, "c": 4.929}, "sites": [["Cr", "4b", 0, 0.5, 0.25], ["Cr", "16k", 0.076, 0.232, 0], ["Ge", "4a", 0, 0, 0.25], ["Ge", "8h", 0.167, 0.667, 0]], "relaxed_in": "r²SCAN+rVV10", "starting_structure": "a calculated one from the Materials Project", "before_relaxation": {"space_group": "I4/mcm", "cell": {"a": 9.321, "c": 4.717}, "sites": [["Cr", "4b", 0, 0.5, 0.25], ["Cr", "16k", 0.0782, 0.2351, 0], ["Ge", "4a", 0, 0, 0.25], ["Ge", "8h", 0.1666, 0.6666, 0]]}}, "notes_on_the_results": {"notes": ["Relaxed Cr₅Ge₃: space group I4/mcm, 16 atoms in the primitive cell, 14.45 Å³ per atom, 6.86 g/cm³", "Neighbours: Cr1 has 10 Cr (2 at 2.46 and 8 at 2.97 Å) and 4 Ge at 2.60 Å. Cr2 has 6 Ge at 2.55 to 2.79 Å and 5 Cr (1 at 2.63, 2 at 2.87 and 2 at 2.97 Å). Ge1 has 2 Ge at 2.46 Å and 8 Cr at 2.67 Å. Ge2 has 10 Cr at 2.55 to 2.79 Å.", "Formation energy: −0.023 eV per atom, from antiferromagnetic bcc Cr (space group Im-3m) and Ge (space group Fd-3m).", "Magnetism: antiferromagnetic, with no net moment. Spins are opposed in all of the Cr1–Cr1 pairs at 2.46 Å and in all of the Cr2–Cr2 pairs at 2.63 Å. The moments within atomic spheres, whose radii are about 0.4 of each atom's shortest bond and so grow with it, are Cr1 ±2.87, Cr2 ±2.97 μB.", "This is the lowest state found from 87 collinear starts. On one structure close to the final one, rougher runs with fewer k-points give the states these energies in meV per Cr, by the share of pairs that are opposed: this order (all of Cr1–Cr1 at 2.46 Å, all of Cr2–Cr2 at 2.63 Å, all at 2.87 Å, half of Cr1–Cr2 at 2.97 Å and all of Cr2–Cr2 at 3.26 Å), −173; all of Cr1–Cr1 at 2.46 Å, all of Cr2–Cr2 at 2.63 Å, none at 2.87 Å, half of Cr1–Cr2 at 2.97 Å and all of Cr2–Cr2 at 3.26 Å, −72; half of Cr1–Cr1 at 2.46 Å, half of Cr2–Cr2 at 2.63 Å, half at 2.87 Å, half of Cr1–Cr2 at 2.97 Å and half of Cr2–Cr2 at 3.26 Å, −49; none of Cr1–Cr1 at 2.46 Å, none of Cr2–Cr2 at 2.63 Å, none at 2.87 Å, all of Cr1–Cr2 at 2.97 Å and none of Cr2–Cr2 at 3.26 Å, 0. With each relaxed and with the full k-points, this state lies 205 meV per Cr below the state that parallel spins led to. Some spins of a parallel start turned over by themselves, so there is no relaxed parallel state to compare with. The list leaves out further states, from −28 up.", "This order shifts atoms by up to 0.07 Å, which is averaged out in the structure above.", "Band gap (r²SCAN+rVV10): none, so it is a metal. The density of states at the Fermi level, averaged over about 0.1 eV, is 0.61 per eV per atom."]}, "run_times": {"this_calculation": ["r²SCAN+rVV10 single point (16 atoms, 45 k-points, spin-polarised): 5.2 min on 4 vCPUs (Intel Xeon).", "r²SCAN+rVV10 single point, 18 runs (spin-polarised, light settings): from 37 s (16 atoms, 160 k-points) to 16 min (32 atoms, 80 k-points) on 16 vCPUs, summing to 96 min.", "r²SCAN+rVV10 single point, 3 runs (16 atoms, 160 k-points, spin-polarised, light settings): 4.7 to 8.7 min each on 32 vCPUs, summing to 20 min.", "r²SCAN+rVV10 relaxation, 6 runs (spin-polarised): from 30 s (16 atoms, 180 k-points, 7 steps) to 2.3 min (16 atoms, 180 k-points, 9 steps) on 16 vCPUs, summing to 8.5 min.", "r²SCAN+rVV10 single point (16 atoms, 160 k-points, light settings): 10 s on 4 vCPUs (AMD EPYC).", "r²SCAN+rVV10 single point, 74 runs (spin-polarised): from 6 s to 1.7 min (both of those: 16 atoms, 160 k-points, light settings) on 16 vCPUs, summing to 35 min.", "r²SCAN+rVV10 relaxation (16 atoms, 180 k-points, spin-polarised, 10 steps): 7.6 min on 16 vCPUs (Intel Xeon).", "r²SCAN+rVV10 single point with band energies (16 atoms, 375 k-points, bands at 166 k-points, spin-polarised): 70 s on 16 vCPUs (Intel Xeon).", "Together these used 51 vCPU-hours."]}}